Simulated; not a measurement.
{"formula": "CsNiScF6", "space_group": "Imma", "property": "effective masses", "method": {"name": "r²SCAN+U without spin–orbit coupling or phonons, as the bare bands' conductivity masses, averaged over each edge's carriers at 300 K", "program": "The DFT code and BoltzTraP2 26.3.1"}, "notes": ["A carrier's mass is the harmonic mean over directions.", "The distance to the next band is the least at one k-point, among the states within 0.1 eV of the edge.", "The moments are held in their order, which a real crystal may have lost at 300 K. Another order, even of nearly the same energy, can halve or double a heavy mass.", "Values are capped at 50 mₑ. A heavier mass is only rough, and the interpolation's noise can make it far too light.", "These masses can depend strongly on the U, and with the same U two codes differed by a quarter in one of our tests. Real carriers in such a crystal may hop as small polarons, which are left out.", "The remaining notes are on the crystal's structure and ground state.", "In our tests on five chlorides and bromides, the gap in r²SCAN with a U was up to 1.5 eV too narrow. We have tested no fluoride, whose gap may be several eV too narrow.", "r²SCAN+U can choose the wrong magnetic order, or give one to a crystal that really has none."], "caution": "Some of these results are doubtful; see the notes after them.", "structure": {"cell": {"a": 7.382, "b": 7.603, "c": 10.566}, "sites": [["Cs", "4e", 0, 0.25, 0.6031], ["Ni", "4c", 0.25, 0.25, 0.25], ["Sc", "4a", 0, 0, 0], ["F", "4e", 0, 0.25, 0.316], ["F", "4e", 0, 0.25, 0.9291], ["F", "16j", 0.1965, 0.0595, 0.1224]], "relaxed_in": "r²SCAN+U (U = 2.4 eV on Ni)", "starting_structure": "a calculated one from the Alexandria database"}, "values": {"electron_mass_mₑ": 29, "electron_masses_by_direction_mₑ": {"along b": 15, "along c": 26, "along a": "over 50"}, "electron_density_of_states_mass_mₑ": 15, "effective_density_of_conduction_states_at_300_K_per_cm3": 1.4e+21, "distance_to_the_next_conduction_band_of_its_spin_eV": 0.0, "hole_mass_mₑ": 5.3, "hole_masses_by_direction_mₑ": {"along a": 1.9, "along c": "over 50", "along b": "over 50"}, "hole_density_of_states_mass_mₑ": 9.2, "effective_density_of_valence_states_at_300_K_per_cm3": 7e+20, "distance_to_the_next_valence_band_of_its_spin_eV": 0.0}, "ground_state": {"method": "r²SCAN+U", "program": "dft", "energy_above_hull_meV_per_atom": 0, "magnetic_order": "antiferromagnetic"}, "notes_on_the_results": {"notes": ["Electrons: 15.3 mₑ along b, 26.5 along c and 670 along a, with a harmonic mean of 28.6. Their density-of-states mass, with all bands and valleys, is 14.6 mₑ. At the edge's own wavevector, the next band of its spin lies 0.05 eV higher. Among the states within 0.1 eV of the edge, that vertical distance falls to zero.", "Holes: 1.87 mₑ along a, 52 along c and 93 along b, with a harmonic mean of 5.31. Their density-of-states mass, with all bands and valleys, is 9.22 mₑ. At the edge's own wavevector, the next band of its spin lies 0.05 eV lower. Among the states within 0.1 eV of the edge, that vertical distance falls to zero.", "The magnetic cell is twice as large as the crystal's primitive cell. That folds the bands, so the next band can be the same one, brought from another wavevector."], "on_the_method": {"known_error": "We have no test on magnets or on bands as narrow as its electrons' and holes', whose masses depend strongly on the functional and the U, and whose real carriers often hop as small polarons."}}, "run_times": {"this_property": ["r²SCAN+U single point with band energies, 7 runs (36 atoms, 64 k-points, spin-polarised): from 44 s (bands at 26 k-points) to 4.2 min (bands at 160 k-points) on 16 vCPUs (Intel Xeon), summing to 20 min.", "BoltzTraP2, band interpolation and Boltzmann transport (36 atoms, 32 bands, 180 irreducible k-points): 8 s on 4 vCPUs (Intel Xeon).", "Together these used 5.3 vCPU-hours."]}}